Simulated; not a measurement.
{"formula": "ScZr2Ir3", "space_group": "P-3m1", "property": "plasma frequency and Fermi velocity", "method": {"name": "r²SCAN", "program": "The DFT code and BoltzTraP2 26.3.1", "known_error": "In our tests on 28 metals, its plasma frequencies missed the measured ones by 13% in the median and were mostly too high, most of all in the magnets Fe and FeSn, at 1.7 and 2.6 times the measured."}, "notes": ["BoltzTraP2 interpolated the bands from 4196 irreducible k-points. The sums over the Fermi surface are at 300 K, without spin–orbit coupling. The plasma frequency is Drude's, unscreened. All electrons are taken to have one mean free path λ, which isn't calculated. Correlations that make electrons heavier are left out."], "structure": {"cell": {"a": 4.629, "c": 5.667}, "sites": [["Sc", "1a", 0, 0, 0], ["Zr", "2d", "1/3", "2/3", 0.3271], ["Ir", "1b", 0, 0, 0.5], ["Ir", "2d", "1/3", "2/3", 0.8278]], "relaxed_in": "r²SCAN", "starting_structure": "a calculated one from the Alexandria database"}, "values": {"plasma_frequency_eV": 6.17, "rms_fermi_velocity_1e5_m_per_s": 5.62, "resistivity_times_mean_free_path_1e-16_ohm_m2": 7.67, "lowest_plasma_frequency_eV": 6.16, "highest_plasma_frequency_eV": 6.17, "resistivity_times_mean_free_path_along_best_axis_1e-16_ohm_m2": 7.63, "resistivity_times_mean_free_path_along_worst_axis_1e-16_ohm_m2": 7.76}, "ground_state": {"method": "r²SCAN", "program": "dft", "energy_above_hull_meV_per_atom": 84, "magnetic_order": "none"}, "notes_on_the_results": {"notes": ["The plasma frequency is 6.16 eV in the ab plane and 6.17 along c, with a root mean square of 6.17. On their own k-mesh, these sums have 0.81 states per eV and atom at the Fermi level.", "The resistivity times λ is 7.63 × 10⁻¹⁶ Ω m² in the ab plane and 7.76 along c, with a harmonic mean of 7.67."]}, "run_times": {"this_property": ["r²SCAN single point with band energies, 2 runs (6 atoms, 525 k-points): 17 s (bands at 94 k-points) and 33 s (bands at 231 k-points) on 4 vCPUs (Intel Xeon).", "r²SCAN single point with band energies, 9 runs (6 atoms, 525 k-points): from 8 s (bands at 606 k-points) to 16 s (bands at 1,399 k-points) on 16 vCPUs (Intel Xeon), summing to 1.9 min.", "BoltzTraP2, band interpolation and Boltzmann transport, 4 runs (6 atoms): from 6 s (5 bands, 94 irreducible k-points) to 18 s (6 bands, 1,588 irreducible k-points) on 4 vCPUs (AMD EPYC), summing to 40 s.", "BoltzTraP2, band interpolation and Boltzmann transport (6 atoms, 6 bands, 4,196 irreducible k-points): 60 s on 32 vCPUs (AMD EPYC).", "Together these used 68 vCPU-minutes."]}}